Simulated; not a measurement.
{"formula": "CsSb(SO4)F2", "space_group": "Pna2_1", "property": "relaxed structure and formation energy", "method": {"name": "r²SCAN", "program": "dft", "known_error": "On oxides and halides in our tests, it missed measured formation enthalpies by 0.07 eV per atom and volumes by 1% on average. Its competing phases and elements may have used any of our builds. Put on one zero, their energies agreed within 0.13 meV per atom in nine of ten, but about one magnetic run in fifty ended in another state."}, "notes": ["The values with spin–orbit coupling rest on a further run, with no atom moved. All the others leave it out.", "The hull is built from a list of measured and predicted phases of these elements, in the same method. Most of those were relaxed by a learned potential and then loosely by DFT, which in a few left the potential's cell as it was.", "A label such as O1 counts that element's sites, in the structure's order.", "Our list of phases has no other structure of this formula, so none was compared.", "The relaxed crystal is itself among the listed phases, one from the Materials Project.", "The gap in r²SCAN is typically 20 to 30% too narrow, by our tests.", "With spin–orbit coupling a gap in r²SCAN is usually too narrow, so it needn't be nearer the real one than the gap without."], "caution": "Some of these results are doubtful; see the notes after them.", "values": {"formation_energy_eV_per_atom": -2.019, "energy_above_hull_meV_per_atom": 0, "cohesive_energy_eV_per_atom": 4.16, "band_gap_eV": 5.31, "gap_is_direct": false, "least_direct_gap_eV": 5.44, "density_g_per_cm3": 4.15, "volume_Å3_per_atom": 17.3, "magnetic_order": "none", "formation_energy_with_spin_orbit_eV_per_atom": -2.014, "band_gap_with_spin_orbit_eV": 5.2, "least_direct_gap_with_spin_orbit_eV": 5.34, "dimensions_of_bonding": 3, "is_polar": true, "nearest_neighbours_Å": {"S–O": 1.45, "Sb–F": 1.93, "Cs–F": 3.03}, "neighbours": {"Cs": "5 F at 3.03 to 3.25 Å and 6 O at 3.08 to 3.44 Å [2 more O at 3.76 to 3.86 Å]", "Sb": "2 F at 1.93 and 1.95 Å (87° apart) and 3 O (1 at 2.17, 1 at 2.24 and 1 at 2.78 Å) [1 more O at 3.04 Å]", "S": "4 O at 1.45 to 1.52 Å", "O1": "1 S at 1.46 Å, 1 Sb at 2.78 Å and 1 Cs at 3.08 Å", "O2": "1 S at 1.52 Å, 1 Sb at 2.17 Å (S–O–Sb 141°) and 1 Cs at 3.44 Å", "O3": "1 S at 1.45 Å and 2 Cs at 3.22 and 3.41 Å", "O4": "1 S at 1.51 Å, 1 Sb at 2.24 Å (S–O–Sb 141°) and 2 Cs at 3.22 and 3.39 Å", "F1": "1 Sb at 1.95 Å and 3 Cs (1 at 3.03, 1 at 3.05 and 1 at 3.25 Å)", "F2": "1 Sb at 1.93 Å and 2 Cs at 3.05 and 3.24 Å"}, "shortest_distances_of_other_pairs_Å": {"Cs–S": 3.8}, "lowest_mixture_of_other_formulas": [{"formula": "CsSb(SO4)2", "space_group": "P2_12_12_1", "share_of_atoms": 0.571, "formation_energy_eV_per_atom": -1.623, "structure_is_from": "the Materials Project"}, {"formula": "CsSb2F7", "space_group": "C2/c", "share_of_atoms": 0.318, "formation_energy_eV_per_atom": -2.66, "structure_is_from": "the Materials Project"}, {"formula": "Cs2SO4", "space_group": "Pnma", "share_of_atoms": 0.111, "formation_energy_eV_per_atom": -2.043, "structure_is_from": "the Materials Project"}], "energy_above_that_mixture_meV_per_atom": -20}, "structure": {"cell": {"a": 9.995, "b": 11.586, "c": 5.378}, "sites": [["Cs", "4a", 0.0176, 0.1624, 0], ["Sb", "4a", 0.1713, 0.5793, -0.0088], ["S", "4a", 0.2034, 0.3638, 0.4383], ["O", "4a", 0.0836, 0.3339, 0.5808], ["O", "4a", 0.158, 0.418, 0.1951], ["O", "4a", 0.2053, 0.9392, 0.0721], ["O", "4a", 0.2245, 0.7561, 0.8554], ["F", "4a", 0.1352, 0.0635, 0.5224], ["F", "4a", 0.174, 0.6513, 0.3156]], "relaxed_in": "r²SCAN", "before_relaxation": {"source": "a calculated one from the Materials Project", "space_group": "Pna2_1", "cell": {"a": 10.137, "b": 11.694, "c": 5.467}, "sites": [["Cs", "4a", 0.0143, 0.1608, 0], ["Sb", "4a", 0.1728, 0.5806, 0.01], ["S", "4a", 0.2029, 0.3658, 0.4503], ["O", "4a", 0.0874, 0.3382, 0.6024], ["O", "4a", 0.1509, 0.422, 0.2145], ["O", "4a", 0.2014, 0.9393, 0.0743], ["O", "4a", 0.2305, 0.7575, 0.859], ["F", "4a", 0.1337, 0.0618, 0.5346], ["F", "4a", 0.1783, 0.6551, 0.3305]]}}, "notes_on_the_results": {"notes": ["DFT reaches this structure both by itself and after a learned potential has taken the relaxation's first steps. No distortion of lower symmetry was looked for, except any that an order of spins or orbitals brings, so the crystal may be unstable against one.", "Through its 3 O and 2 F, Sb shares corners with 3 S. Through its 4 O, S shares corners with 3 Sb. That count leaves out Cs.", "The formation energy is relative to bcc Cs, rhombohedral Sb, orthorhombic S₈, O₂ molecules and F₂ molecules.", "No moments survive from a start with parallel spins.", "The band gap is indirect, from Γ to the zone-boundary point k = (0, 0.5, 0.5). The least direct gap lies at the zone-boundary point k = (0, 0.5, 0.5). Here k is in the reciprocal axes of the conventional cell.", "Its band edges weren't searched for again with spin–orbit coupling, so its gap with that may be too wide."]}, "run_times": {"relaxation_and_ground_state": ["The learned potential PET-MAD, first guess at the structure, which DFT may not use (36 atoms): 25 s on 4 vCPUs (AMD EPYC).", "r²SCAN single point, 4 runs (36 atoms): from 25 s (16 k-points, spin-polarised) to 88 s (72 k-points) on 4 vCPUs, summing to 3.5 min.", "r²SCAN relaxation, 2 runs (36 atoms, 10 steps): 43 s (12 k-points) and 2.0 min (16 k-points) on 4 vCPUs.", "r²SCAN single point with band energies, 2 runs (36 atoms, 16 k-points): 59 s (bands at 16 k-points) and 97 s (bands at 55 k-points) on 4 vCPUs (Intel Xeon 6975P-C).", "r²SCAN+SOC single point with band energies (36 atoms, 12 k-points, bands at 14 k-points): 2.6 min on 4 vCPUs (Intel Xeon 6975P-C).", "Together these used 47 vCPU-minutes."]}}